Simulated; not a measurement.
{"formula": "GeSi3", "space_group": "P-4m2", "property": "a dopant's or impurity's charge states, levels and formation energy", "of": {"defect": "Zr on Ge's site"}, "series": ["Guests on Ge's site in GeSi3 (P-4m2)", "Zr on Ge's site in different crystals"], "results": {"r²SCAN": {"method": {"name": "r²SCAN supercell at one k-point, searched from several starting structures in PBEsol, corrected for its size, and set against HSE06's band edges, with the energies of the states that are stable or nearly so from a larger supercell of 96 atoms at four k-points", "program": "VASP 6.6.1 for the supercells and the alignment of the band edges, and our DFT code for the host's permittivities, gap in HSE06 and competing phases, with our own scripts for the search, the relaxations and the size correction", "known_error": "As it's run here, against 33 measured levels of 4d and 5d metals on a site (21 in Si or Ge), this method was 0.18 eV off on average, or 14% of the gap (35% at worst), and mostly too high, where guessing mid-gap is 26% off. Any that it didn't find in the gap (5) count as at its edge. That passed our mark. For impurities of all sorts it missed our pass mark in Ge, since it lacked over a fifth of the levels and it often mistook the change from one guest to another: 29 levels were 24% of the gap off on average, and mostly too high. The tests of the method as it's run here weren't blind: the calculation, and our rules for which values count, were refined after results on those cases had been seen, though nothing was fitted to them. Formation energies were checked only for 8 interstitial 3d metals in Si, and were 0.43 eV (16%) from measured ones on average, and mostly too low.", "formation_energies": "They are VASP's, all lowered by 0.01 eV, which is our DFT code's difference from it on single points at a charge of 0, each with its own elements. That is because VASP's PAW files here are lighter."}, "values": {"host_band_gap_in_HSE06_eV": 0.92, "stable_charges": [0], "transition_levels": [], "formation_energy_with_fermi_level_at_valence_band_top_eV": {"+1": 4.45, "0": 4.18, "-1": 5.48, "-2": 6.92}, "formation_energy_with_fermi_level_in_mid_gap_eV": 4.18, "growth_for_these_energies": {"favours_the_defect": "most", "chemical_potentials_from_elements_at_0_K_eV": {"Zr": -1.99, "Ge": 0.0}, "in_equilibrium_with": ["the phases into which the crystal would decompose, in its place", "elemental Ge", "elemental Si", "solid ZrSi₂ from the Materials Project"]}}, "bader_charges": {"method": "Bader's partition of r²SCAN's density in our DFT code, on VASP's structures and spins, in units of e. They are usually much smaller than formal charges.", "doubt": "For this defect, or for many in silicon, our DFT code warned of the partition, or left some electrons in basins without a nucleus. So all these charges may be far off.", "by_the_cell's_charge": {"0": {"guest": 1.39, "atom_that_it_replaces": -0.37, "nearest_neighbours": [{"element": "Si", "count": 4, "mean_charge": -0.2, "in_the_perfect_crystal": 0.16}]}}}, "second_code": {"method": "Our DFT code repeated the stable states in r²SCAN as single points on VASP's structures and spins, with its own PAW files and its own energies of the elements. It then searched each for a lower electronic state, with the spin free and the atoms held. The structures, the band edges, any change in a larger supercell and any hydrogen-like estimate are taken from the first calculation, so those aren't checked.", "formation_energy_from_the_elements_in_mid_gap": {"VASP_eV": 2.2, "dft_eV": 2.19, "difference_as_percent": -0.3}, "search_by_charge": {"0": "It found no state more than 0.05 eV lower."}}}, "HSE06": {"method": {"name": "HSE06 supercell at one k-point, with the atoms relaxed from where r²SCAN left them after a search in PBEsol, and corrected for its size, with r²SCAN's changes of energy in a larger supercell of 96 atoms at four k-points", "program": "Our DFT code, after the semilocal runs in VASP 6.6.1, with our own scripts for the search, the relaxations and the size correction", "known_error": "As it's run here, against 33 measured levels of 4d and 5d metals on a site (21 in Si or Ge), this method was 0.12 eV off on average, or 10% of the gap (32% at worst), and mostly too high, where guessing mid-gap is 26% off. Any that it didn't find in the gap (6) count as at its edge. That passed our mark. For impurities of all sorts it missed our pass mark in Ge, since it lacked over a fifth of the levels and it often mistook the change from one guest to another: 30 levels were 24% of the gap off on average, and mostly too high. The tests of the method as it's run here weren't blind: the calculation, and our rules for which values count, were refined after results on those cases had been seen, though nothing was fitted to them."}, "values": {"host_band_gap_eV": 0.91, "stable_charges": [0], "transition_levels": []}}, "DD-RSH-CAM": {"method": {"name": "DD-RSH-CAM supercell at one k-point, with the atoms relaxed from where r²SCAN left them after a search in PBEsol, and corrected for its size, with r²SCAN's changes of energy in a larger supercell of 96 atoms at four k-points", "program": "Our DFT code, after the semilocal runs in VASP 6.6.1, with our own scripts for the search, the relaxations and the size correction", "known_error": "As it's run here, against 31 measured levels of 4d and 5d metals on a site (21 in Si or Ge), this method was 0.17 eV off on average, or 13% of the gap (32% at worst), and mostly too high, where guessing mid-gap is 25% off. Any that it didn't find in the gap (6) count as at its edge. That passed our mark. It gave no value for 2 more. For impurities of all sorts it missed our pass mark in Ge, since it lacked over a fifth of the levels and it often mistook the change from one guest to another: 30 levels were 23% of the gap off on average, and mostly too high. The tests of the method as it's run here weren't blind: the calculation, and our rules for which values count, were refined after results on those cases had been seen, though nothing was fitted to them."}, "values": {"host_band_gap_eV": 0.86, "stable_charges": [0], "transition_levels": []}}}, "agreement": "The functionals r²SCAN, HSE06 and DD-RSH-CAM agree that this defect stays neutral, with no donor or acceptor level. These results aren't independent: the hybrids start from r²SCAN's structures and spins, or from each other's, and try no other charge, and r²SCAN takes HSE06's band edges.", "formation_energy_from_the_elements_in_mid_gap": {"about": "The guest comes from its element at 0 K, and any atom that it replaces returns to its own, so no compound limits their chemical potentials. The Fermi level is in the middle of HSE06's gap, and each method has its own lowest charge there. The elements have r²SCAN's structures and magnetic orders in each method, but for weak moments and moves worth under 0.05 eV, and any change that r²SCAN found in a larger supercell is added in each. Unless it's noted otherwise, the r²SCAN and rev-vdW-DF2 values are VASP's, shifted by our DFT code's difference from it on single points in r²SCAN. The HSE06 value comes from the same code and supercells as its levels, with no dispersion forces. The rev-vdW-DF2 value comes from single points in VASP on r²SCAN's structures and spins, at each charge within 0.5 eV of the lowest in r²SCAN. HSE06's and rev-vdW-DF2's formation energies haven't been checked against measurements. HSE06's value rests on elemental Zr, and a hybrid is poorly suited to a metal with partly filled d bands.", "r²SCAN": {"program": "VASP, shifted towards our DFT code", "charge": 0, "energy_eV": 2.19}, "HSE06": {"program": "our DFT code", "charge": 0, "energy_eV": 2.31, "by_charge_with_fermi_level_at_valence_band_top_eV": {"0": 2.31}}, "rev-vdW-DF2": {"program": "VASP, shifted towards our DFT code", "charge": 0, "energy_eV": 2.09}, "agreement": {"on_the_sign": "they agree", "spread_eV": 0.22, "spread_as_percent_of_the_mean_size": 10}}, "explaining_quantities": {"about": "These are for the first supercell, and the charges that came out stable, except those whose energy is only an estimate. Each functional relaxes from the last one's structure, and stops once it's predicted to gain under 8 meV more (16 in r²SCAN, after its first step), so distances may be a few hundredths of an Å off its own minimum, or still the last one's. One k-point can split bonds that should be equal, by as much as 6% for a soft centre in a narrow gap, and so a splitting of that size doesn't show a real distortion. A guest's move off its site may be false too. Orbitals are Kohn–Sham ones at the supercell's one k-point, which misses the band edges, and count from that functional's own valence-band top with no correction for the cell's charge, so they aren't transition levels. The nearest atoms needn't all be bonded.", "host_band_edges_on_r²SCAN's_structure_with_the_mean_potentials_aligned": {"r²SCAN": {"valence_band_top_eV": 0.0, "conduction_band_bottom_eV": 0.57}, "HSE06": {"valence_band_top_eV": -0.23, "conduction_band_bottom_eV": 0.69}}, "host_static_permittivity_in_r²SCAN_principal_values": [12.4, 12.4, 12.4], "r²SCAN": {"moments_and_shares": "within VASP's atomic spheres", "nearest_atoms_of_the_replaced_atom_Å": {"Si": [2.39, 2.39, 2.4, 2.4]}, "by_charge": {"0": {"nearest_atoms_Å": {"Si": [2.53, 2.54, 2.55, 2.87, 3.15], "Ge": [3.1]}, "guest_off_its_site_Å": 0.93, "largest_move_of_a_host_atom_Å": 0.47, "the_cell's_moment_μB": 0, "highest_filled_orbital": {"eV": -0.19, "percent_on_the_guest": 19}, "lowest_empty_orbital": {"eV": 1.04, "percent_on_the_guest": 26}}}}, "HSE06": {"moments_and_shares": "Hirshfeld's and Voronoi's, in our DFT code", "nearest_atoms_of_the_replaced_atom_Å": {"Si": [2.39, 2.39, 2.4, 2.4]}, "by_charge": {"0": {"nearest_atoms_Å": {"Si": [2.53, 2.54, 2.55, 2.84], "Ge": [3.11]}, "guest_off_its_site_Å": 0.92, "largest_move_of_a_host_atom_Å": 0.48, "the_cell's_moment_μB": 0, "highest_filled_orbital": {"eV": -0.22, "percent_on_the_guest": 10}, "lowest_empty_orbital": {"eV": 1.39, "percent_on_the_guest": 11}}}}, "DD-RSH-CAM": {"moments_and_shares": "Hirshfeld's and Voronoi's, in our DFT code", "nearest_atoms_of_the_replaced_atom_Å": {"Si": [2.39, 2.39, 2.4, 2.4]}, "by_charge": {"0": {"nearest_atoms_Å": {"Si": [2.53, 2.53, 2.55, 2.83, 3.16], "Ge": [3.1]}, "guest_off_its_site_Å": 0.93, "largest_move_of_a_host_atom_Å": 0.51, "the_cell's_moment_μB": 0, "highest_filled_orbital": {"eV": -0.22, "percent_on_the_guest": 10}, "lowest_empty_orbital": {"eV": 1.32, "percent_on_the_guest": 10}}}}}, "structure": {"host": {"relaxed_in": "r²SCAN", "relaxed_by": "our DFT code", "cell": {"a": 3.886, "c": 5.493}, "sites": [["Ge", "1a", 0, 0, 0], ["Si", "1c", 0.5, 0.5, 0.5], ["Si", "2g", 0, 0.5, 0.2549]], "starting_structure": "an ordered model of a disordered alloy, made by putting other elements into a structure from the Materials Project or the Crystallography Open Database and relaxing it with the learned potential PET-OMat"}, "defect_in_r²SCAN": {"supercell_vectors_Å": [[-3.886, -7.771, -5.493], [3.886, -7.771, 5.493], [-7.771, 3.886, 5.493]], "the_16_nearest_atoms_from_the_guest_by_charge_Å": {"0": [["Si", -0.94, -2.15, 0.93], ["Si", -0.9, 2.17, 0.96], ["Si", 1.22, 0.0, -2.24], ["Si", -2.3, -0.04, -1.71], ["Ge", 3.05, 0.01, -0.56], ["Si", 1.13, -1.97, 2.18], ["Si", 1.15, 1.98, 2.19], ["Si", 1.18, 0.01, 3.51], ["Si", 3.09, -1.95, 0.84], ["Si", 3.08, 1.96, 0.84], ["Ge", -0.71, 3.98, -0.55], ["Ge", -0.75, -3.99, -0.54], ["Si", -2.79, 1.97, 2.29], ["Si", 1.21, -2.02, -3.39], ["Si", 1.24, 2.0, -3.4], ["Si", -2.81, -2.0, 2.3]]}}}, "notes": {"on all the methods": ["Charges from +2 to −4 were calculated, in a supercell of 48 atoms whose images lie 10.3 Å apart. There, at one mean-value k-point, away from Γ, VASP relaxed 101 defect structures with PBEsol, and then, with r²SCAN, the best at each charge that the defect held. A relaxation stops, often at its first step in the second functional, once it is predicted to gain under 4 meV more in the first or 8 meV in the second (16 after its first step), and that gain is counted. One that runs out of steps may have up to 50 meV left. The size correction (after Kumagai and Oba) uses a static permittivity of 12.4. Of the structures in PBEsol, 48 began from random distortions, at charges of +2, +1, 0 and −1, and nine of these came to no usable end. Where PBEsol left other forms near the best there, the lowest few were relaxed in r²SCAN too. Next, seven in PBEsol began from the best structure of a nearby charge. Of the forms from PBEsol, the best with the guest on its site was also relaxed in r²SCAN, however high it lay, at 0, −1 and −2. That stage lowered the first supercell's own state by 0.19 eV at +1, 0.23 eV at 0 and 0.24 eV at −1. Since the first supercell's size can decide between close structures, one more of them, at a charge of 0, was relaxed in r²SCAN in a larger one too. No clearly lower state came of that.", "An electron that might trap itself beside it wasn't sought.", "Only the nearest neighbours are listed, so longer bonds may be left out.", "Every value leaves out spin–orbit coupling, which in r²SCAN narrows the host's gap by 0.04 eV (7%).", "The host was relaxed with its symmetry kept. On a coarser k-mesh that both codes took, VASP's gap with the supercell's PAW files differs from our DFT code's in HSE06 by +0.010 eV (+1.1%), and in DD-RSH-CAM by +0.031 eV (+3.5%).", "DD-RSH-CAM's share of exact exchange comes from the electronic permittivity in r²SCAN, and wasn't made self-consistent. Fitted to the screening in the random-phase approximation on r²SCAN's bands, its inverse range is 1.23 Å⁻¹.", "The search can still miss a lower structure. In 91 settled defects of a random sample, twelve further random starting structures at each charge that they held lowered the least energy at some Fermi level by over 0.1 eV in 11, in r²SCAN's first supercell. The median of those falls was 0.4 eV (17% of the gap), and the largest 1.9 eV. Counting unstable charges too, 27 of 424 states fell by over 0.1 eV. This record's values include no such further random structures.", "At a charge of +1, 0 and −1, the search's last stage replaced its earlier state, for a gain of under 0.5 eV. That earlier state could still be the lower in a larger supercell or a hybrid.", "To scale any error here, 0.1 eV is 11% of this crystal's gap in HSE06. The tests and other runs of ours that the methods' notes cite mostly used earlier builds of the programs."], "on r²SCAN": ["Aligned by the mean electrostatic potential, HSE06's valence-band top lies 0.23 eV below r²SCAN's, and its conduction-band bottom 0.12 eV above r²SCAN's, whose gap is 0.57 eV with the supercell's settings. Unless it is said below, a deep level stays put while those edges move, so its depth changes by that edge's shift.", "With r²SCAN, VASP also relaxed the states that are stable or nearly so in a larger supercell, of 96 atoms whose images lie 13.5 Å apart, and corrected them likewise. That changed their energies by +0.34 eV at +1 and +0.29 eV at 0. In that cell they and the perfect crystal were last relaxed with four k-points in place of one, which by itself changed their energies by up to 0.02 eV, except that a state with a trapped or a widely spread carrier kept one, and takes that change from a state without it. The results include those changes, while the structures are the first cell's. Any other charge takes the change of the nearest one that was repeated. Counting from the valence-band top, the first cell alone gave no level in the gap. A still larger cell might move the formation energy by up to as much again, either way.", "The defect is neutral at every Fermi level, with no level in the gap. No positive state was found to be stable in the gap (though the crossing (+1/0) lies only 0.28 eV inside the valence band). No negative state was found to be stable in the gap (though the crossing (0/−1) lies only 0.38 eV inside the conduction band).", "At a charge of 0, it has 4 Si at 2.53 to 2.87 Å, where Ge had 4 Si at 2.39 Å, and lies 0.9 Å off the site.", "At a charge of +2 it or the atoms near it can rearrange, but the best such structure that was found misses being stable by 0.61 eV where it comes nearest: it has 5 Si at 2.58 to 2.81 Å and 1 Ge at 2.77 Å, where Ge had 4 Si at 2.39 Å (of which 1 Si is now 3.68 Å away), and lies 1.7 Å off the site.", "These energies put the crystal 8 meV per atom above its competing phases of other formulas, which is within the functional's error, so it is taken as level with them, which narrows the chemical potentials' range or fixes them.", "Where Zr has a partly filled d or f shell, its levels are less sure, since r²SCAN misplaces such a shell.", "These numbers aren't settled, and are only for information. With the Fermi level at the valence-band top, the formation energy came out at 4.78 eV at a charge of +2.", "With the Fermi level at the valence-band top, the formation energy is 8.48 eV at a charge of −3 and 10.55 eV at −4. By these runs those charges are never stable, and in a larger cell the defect may not keep them.", "At a charge of +1, where it isn't stable, the last carriers may be the band's own, which only so small a cell holds near the defect.", "The chemical potentials rest on energies at 0 K in r²SCAN, by our DFT code, of the elements, the host and any competing phases, each relaxed within its symmetry and searched for lower magnetic states in small cells. Those phases were picked from lists of known and predicted crystals by earlier calculations and learned potentials' estimates, so one may have been missed. Unmeasured cells that seem to be only the host with a little of the guest weren't counted."], "on HSE06": ["Our DFT code then relaxed the perfect cell and seven of the defect's structures in HSE06, on the same lattice. The perfect cell's atoms hardly moved. The valence-band top and the gap of 0.91 eV are HSE06's by our DFT code for the crystal's own cell, whose atoms were relaxed likewise, but on a k-mesh and with its symmetry kept. That narrowed the gap by 0.01 eV.", "At each structure's end our DFT code searched for a lower electronic state, with the net spin free. The atoms were held in that search, so it can miss a state that is lower only once they have moved. At a charge of −2 the state that counts is that search's, with opposed moments and no net spin, and lies 0.04 eV below the state with two unpaired electrons from which the search began, which is part of its gain on relaxing.", "With r²SCAN, VASP also relaxed the states that are stable or nearly so in a larger supercell, of 96 atoms whose images lie 13.5 Å apart, and corrected them likewise. That changed their energies by +0.34 eV at +1 and +0.29 eV at 0. In that cell they and the perfect crystal were last relaxed with four k-points in place of one, which by itself changed their energies by up to 0.02 eV, except that a state with a trapped or a widely spread carrier kept one, and takes that change from a state without it. HSE06 wasn't run in that cell, and its energies at those charges are given the same changes. Any other charge takes the change of the nearest one that was repeated.", "The defect is neutral at every Fermi level, with no level found in the gap. No positive state was found to be stable in the gap (though the crossing (+1/0) lies only 0.19 eV inside the valence band). No negative state was found to be stable in the gap (though the crossing (0/−1) lies only 0.39 eV inside the conduction band).", "Counting from the valence-band top, the study from r²SCAN's energies, in HSE06's gap of 0.92 eV on r²SCAN's structure, has no level in the gap.", "At a charge of 0, it has 4 Si at 2.53 to 2.84 Å, where Ge had 4 Si at 2.39 Å, and lies 0.9 Å off the site.", "At a charge of +2 it can rearrange, but the best such structure that was found misses being stable by 0.23 eV where it comes nearest: it has 5 Si at 2.56 to 2.81 Å and 1 Ge at 2.77 Å, where Ge had 4 Si at 2.39 Å (of which 1 Si is now 3.73 Å away), and lies 1.6 Å off the site.", "The defect's own relaxation in HSE06 gained 0.01 eV at +2, 0.02 eV at +1, 0.01 eV at 0, 0.00 eV at −1, 0.06 eV at −2, 0.02 eV at −3 and 0.02 eV at −4.", "Where Zr has a partly filled d or f shell, its levels are less sure, since its starting structures and spins come from semilocal functionals, and a hybrid too can misplace such a shell."], "on DD-RSH-CAM": ["Our DFT code then relaxed the perfect cell and seven of the defect's structures in DD-RSH-CAM, on the same lattice. The perfect cell's atoms hardly moved. The valence-band top and the gap of 0.86 eV are DD-RSH-CAM's by our DFT code for the crystal's own cell, whose atoms were relaxed likewise, but on a k-mesh and with its symmetry kept. That narrowed the gap by 0.03 eV. DD-RSH-CAM's share of exact exchange falls from 100% at short range to 8% at long range, which is the inverse of the crystal's electronic permittivity, and is half way between at 0.4 Å.", "At each structure's end our DFT code searched for a lower electronic state, with the net spin free. The atoms were held in that search, so it can miss a state that is lower only once they have moved. For the states that count it found none more than 0.03 eV lower.", "With r²SCAN, VASP also relaxed the states that are stable or nearly so in a larger supercell, of 96 atoms whose images lie 13.5 Å apart, and corrected them likewise. That changed their energies by +0.34 eV at +1 and +0.29 eV at 0. In that cell they and the perfect crystal were last relaxed with four k-points in place of one, which by itself changed their energies by up to 0.02 eV, except that a state with a trapped or a widely spread carrier kept one, and takes that change from a state without it. DD-RSH-CAM wasn't run in that cell, and its energies at those charges are given the same changes. Any other charge takes the change of the nearest one that was repeated.", "The defect is neutral at every Fermi level, with no level found in the gap. No positive state was found to be stable in the gap (though the crossing (+1/0) lies only 0.16 eV inside the valence band). No negative state was found to be stable in the gap (though the crossing (0/−1) lies only 0.45 eV inside the conduction band).", "Counting from the valence-band top, the study from r²SCAN's energies, in HSE06's gap of 0.9 eV, has no level in the gap.", "At a charge of 0, it has 4 Si at 2.53 to 2.83 Å, where Ge had 4 Si at 2.39 Å, and lies 0.9 Å off the site.", "At a charge of +2 it can rearrange, but the best such structure that was found misses being stable by 0.21 eV where it comes nearest: it has 5 Si at 2.55 to 2.81 Å and 1 Ge at 2.77 Å, where Ge had 4 Si at 2.39 Å (of which 1 Si is now 3.70 Å away), and lies 1.7 Å off the site.", "The defect's own relaxation in DD-RSH-CAM gained 0.01 eV at +2, 0.01 eV at +1, 0.01 eV at 0, 0.01 eV at −1, 0.01 eV at −2, 0.02 eV at −3 and 0.02 eV at −4.", "Where Zr has a partly filled d or f shell, its levels are less sure, since its starting structures and spins come from semilocal functionals, and a hybrid too can misplace such a shell."]}, "run_times": ["HSE06 single point, with a search for lower states, in our DFT code (48 atoms): 65 s on 8 vCPUs (AMD EPYC).", "HSE06 relaxation, with a search for lower states, in our DFT code, 8 runs (48 atoms): 29 to 551 s each on 8 vCPUs (AMD EPYC, Intel Xeon).", "HSE06 band edges of the host in our DFT code (4 atoms): 4 s on 16 vCPUs (AMD EPYC).", "HSE06 relaxation of the host's own cell in our DFT code (4 atoms): 11 s on 8 vCPUs (Intel Xeon).", "HSE06 band edges of the host in our DFT code (4 atoms): 14 s on 8 vCPUs (Intel Xeon).", "DD-RSH-CAM single point, with a search for lower states, in our DFT code (48 atoms): 68 s on 8 vCPUs (AMD EPYC).", "DD-RSH-CAM relaxation, with a search for lower states, in our DFT code, 8 runs (48 atoms): 33 to 754 s each on 8 vCPUs (AMD EPYC, Intel Xeon).", "DD-RSH-CAM band edges of the host in our DFT code (4 atoms): 4 s on 16 vCPUs (AMD EPYC).", "DD-RSH-CAM relaxation of the host's own cell in our DFT code (4 atoms): 11 s on 8 vCPUs (AMD EPYC).", "DD-RSH-CAM band edges of the host in our DFT code (4 atoms): 12 s on 8 vCPUs (Intel Xeon).", "HSE06 single point of a reference in our DFT code, 2 runs (2 atoms): 16 to 18 s each on 8 vCPUs (AMD EPYC).", "r²SCAN single point, with a search for lower states, in our DFT code, 2 runs (48 atoms): 25 to 28 s each on 8 vCPUs (AMD EPYC).", "r²SCAN single point of a reference in our DFT code, 2 runs (2 atoms): 4 to 13 s each on 8 vCPUs (AMD EPYC, Intel Xeon)."]}